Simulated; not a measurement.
{"formula": "LaVB4", "space_group": "P6/mmm", "property": "Bader charges", "method": {"name": "r²SCAN, with Bader's analysis of the density", "program": "our DFT code", "known_error": "In our tests on over 100 crystals, our DFT code's and VASP's mean charges of an element differed by 0.01 e in the median, and by about 0.3 e at most, in perchlorates, where our DFT code's match a calculation with all the electrons."}, "notes": ["A Bader charge is not an oxidation state: in a salt it's usually smaller, and in an alloy it also counts how the atoms share the space.", "Our own script averages the atoms' charges, and gives any maximum of the density on a bond between two like atoms of a non-metal or metalloid to those atoms.", "Electrons between the atoms, as in an electride, count as an atom's unless the density has a maximum there."], "structure": {"cell": {"a": 3.08, "c": 7.611}, "sites": [["La", "1a", 0, 0, 0], ["V", "1b", 0, 0, 0.5], ["B", "4h", "1/3", "2/3", 0.3024]], "relaxed_in": "r²SCAN", "starting_structure": "a calculated one from the Open Quantum Materials Database"}, "values": {"mean_charges_e": {"La": 1.0, "V": 1.4, "B": -0.6}, "mean_basin_volumes_Å3": {"La": 18.2, "V": 8.3, "B": 9.0}}, "ground_state": {"method": "r²SCAN", "program": "our DFT code", "energy_above_hull_meV_per_atom": 149, "magnetic_order": "none"}, "notes_on_the_results": {"notes": ["The remaining notes are on the crystal's structure and ground state.", "Another structure of this formula, one built by analogy with a form of GdVB₄, in space group Pbam, lies 22 meV per atom below the crystal."]}, "run_times": {"this_property": ["Our DFT code, r²SCAN single point with Bader charges (6 atoms, 1,792 k-points): 15 s on 4 vCPUs (Intel Xeon)."]}}